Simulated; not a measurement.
{"formula": "Sr4FeNbO8", "space_group": "Cmmm", "property": "infrared spectrum", "method": {"name": "r²SCAN+U (U = 2.5 eV on Fe), from the harmonic vibrations at Γ and the Born charges, with those charges from Berry phases, and with the electronic permittivity in HSE06", "program": "dft", "known_error": "In our tests of r²SCAN on 200 measured infrared and Raman lines of 41 crystals, half of the frequencies were within 1.6% and nine in ten within 7%, soft ones worst, but no intensity was compared with a measurement; none of those tests was on a magnet."}, "notes": ["In our tests HSE06's electronic permittivity was 5% below the measured one in MnO, and 7 to 25% below PBEsol+U's in four oxides.", "By symmetry, the optical modes are 6Ag + 5B1g + 2B2g + 5B3g, seen in Raman spectra alone; 7B1u + 6B2u + 7B3u, seen in infrared spectra alone; and Au, seen in neither.", "Only a few kinds of bond are examined in naming a mode's motion, so it may also stretch others.", "The lines are at their harmonic, transverse frequencies. Stability away from Γ wasn't calculated. Intensities are areas, averaged over directions and for a mole of the formula as it's written. A relative one has the largest as 100, and is null where symmetry forbids the line. Brackets give the direction of the field that is absorbed. Only the main shares of the kinetic energy are given.", "The remaining notes are on the crystal's structure and ground state.", "In our tests on oxides, the gap in r²SCAN with a U missed measured ones by 0.5 eV on average, and was about as often too wide as too narrow.", "r²SCAN+U can choose the wrong magnetic order, or give one to a crystal that really has none."], "caution": "Some of these results are doubtful; see the notes after them.", "values": {"infrared_active_lines": 20, "strongest_line_cm-1": 322, "its_intensity_km_per_mol": 3159, "total_intensity_km_per_mol": 15222, "highest_polar_longitudinal_frequency_cm-1": 756, "lines": [{"frequency_cm-1": 8, "symmetry": "B3g", "relative_intensity": null, "raman_active": true, "kinetic_energy": "O 67%, Sr 33%"}, {"frequency_cm-1": 77, "symmetry": "B1g", "relative_intensity": null, "raman_active": true, "kinetic_energy": "Sr 67%, O 33%"}, {"frequency_cm-1": 77, "symmetry": "B2g", "relative_intensity": null, "raman_active": true, "kinetic_energy": "O 100%"}, {"frequency_cm-1": 88, "symmetry": "B3u (∥ a)", "relative_intensity": 3, "raman_active": false, "kinetic_energy": "Sr 85%"}, {"frequency_cm-1": 97, "symmetry": "B1u (∥ c)", "relative_intensity": 9, "raman_active": false, "kinetic_energy": "Sr 73%, O 20%"}, {"frequency_cm-1": 106, "symmetry": "B3g", "relative_intensity": null, "raman_active": true, "kinetic_energy": "Sr 86%"}, {"frequency_cm-1": 109, "symmetry": "B1g", "relative_intensity": null, "raman_active": true, "kinetic_energy": "Sr 88%"}, {"frequency_cm-1": 130, "symmetry": "B3u (∥ a)", "relative_intensity": 36, "raman_active": false, "kinetic_energy": "O 47%, Sr 45%"}, {"frequency_cm-1": 136, "symmetry": "B1u (∥ c)", "relative_intensity": 28, "raman_active": false, "kinetic_energy": "Sr 54%, O 39%"}, {"frequency_cm-1": 137, "symmetry": "B2u (∥ b)", "relative_intensity": 0, "raman_active": false, "kinetic_energy": "Sr 90%"}, {"frequency_cm-1": 137, "symmetry": "B3g", "relative_intensity": null, "raman_active": true, "kinetic_energy": "Sr 78%, O 22%"}, {"frequency_cm-1": 166, "symmetry": "Ag", "relative_intensity": null, "raman_active": true, "kinetic_energy": "Sr 99%"}, {"frequency_cm-1": 194, "symmetry": "B3u (∥ a)", "relative_intensity": 5, "raman_active": false, "kinetic_energy": "O 74%, Nb 22%"}, {"frequency_cm-1": 196, "symmetry": "B2u (∥ b)", "relative_intensity": 16, "raman_active": false, "kinetic_energy": "Sr 43%, O 26%, Nb 17%"}, {"frequency_cm-1": 197, "symmetry": "B1g", "relative_intensity": null, "raman_active": true, "kinetic_energy": "O 60%, Sr 40%"}, {"frequency_cm-1": 203, "symmetry": "Ag", "relative_intensity": null, "raman_active": true, "kinetic_energy": "Sr 100%"}, {"frequency_cm-1": 203, "symmetry": "B1u (∥ c)", "relative_intensity": 8, "raman_active": false, "kinetic_energy": "O 65%, Nb 19%"}, {"frequency_cm-1": 214, "symmetry": "B3u (∥ a)", "relative_intensity": 2, "raman_active": false, "kinetic_energy": "O 75%, Fe 19%"}, {"frequency_cm-1": 230, "symmetry": "B2u (∥ b)", "relative_intensity": 0, "raman_active": false, "kinetic_energy": "Fe 56%, Nb 31%"}, {"frequency_cm-1": 249, "symmetry": "B3u (∥ a)", "relative_intensity": 63, "raman_active": false, "kinetic_energy": "O 60%, Fe 32%"}, {"frequency_cm-1": 249, "symmetry": "B3g", "relative_intensity": null, "raman_active": true, "kinetic_energy": "O 98%"}, {"frequency_cm-1": 253, "symmetry": "B1u (∥ c)", "relative_intensity": 44, "raman_active": false, "kinetic_energy": "O 78%, Nb 17%"}, {"frequency_cm-1": 253, "symmetry": "B1g", "relative_intensity": null, "raman_active": true, "kinetic_energy": "O 97%"}, {"frequency_cm-1": 260, "symmetry": "B1u (∥ c)", "relative_intensity": 17, "raman_active": false, "kinetic_energy": "O 54%, Fe 42%"}, {"frequency_cm-1": 275, "symmetry": "Au", "relative_intensity": null, "raman_active": false, "kinetic_energy": "O 100%"}, {"frequency_cm-1": 322, "symmetry": "B2u (∥ b)", "relative_intensity": 100, "raman_active": false, "kinetic_energy": "O 57%, Nb 25%, Fe 17%"}, {"frequency_cm-1": 382, "symmetry": "B3u (∥ a)", "relative_intensity": 0, "raman_active": false, "kinetic_energy": "Nb 41%, Fe 35%, O 20%"}, {"frequency_cm-1": 388, "symmetry": "B3g", "relative_intensity": null, "raman_active": true, "kinetic_energy": "O 100%"}, {"frequency_cm-1": 390, "symmetry": "B1u (∥ c)", "relative_intensity": 0, "raman_active": false, "kinetic_energy": "Nb 34%, Fe 31%, O 29%"}, {"frequency_cm-1": 397, "symmetry": "B1g", "relative_intensity": null, "raman_active": true, "kinetic_energy": "O 99%"}, {"frequency_cm-1": 427, "symmetry": "Ag", "relative_intensity": null, "raman_active": true, "kinetic_energy": "O 100%"}, {"frequency_cm-1": 449, "symmetry": "B2u (∥ b)", "relative_intensity": 0, "raman_active": false, "kinetic_energy": "O 93%", "motion": "stretches Fe–O"}, {"frequency_cm-1": 466, "symmetry": "Ag", "relative_intensity": null, "raman_active": true, "kinetic_energy": "O 100%"}, {"frequency_cm-1": 488, "symmetry": "B2u (∥ b)", "relative_intensity": 31, "raman_active": false, "kinetic_energy": "O 98%", "motion": "stretches Nb–O"}, {"frequency_cm-1": 579, "symmetry": "Ag", "relative_intensity": null, "raman_active": true, "kinetic_energy": "O 100%", "motion": "stretches Nb–O"}, {"frequency_cm-1": 601, "symmetry": "B2g", "relative_intensity": null, "raman_active": true, "kinetic_energy": "O 100%", "motion": "stretches Nb–O and Fe–O"}, {"frequency_cm-1": 610, "symmetry": "B1u (∥ c)", "relative_intensity": 59, "raman_active": false, "kinetic_energy": "O 94%", "motion": "stretches Nb–O and Fe–O"}, {"frequency_cm-1": 611, "symmetry": "B3u (∥ a)", "relative_intensity": 60, "raman_active": false, "kinetic_energy": "O 95%", "motion": "stretches Nb–O and Fe–O"}, {"frequency_cm-1": 835, "symmetry": "Ag", "relative_intensity": null, "raman_active": true, "kinetic_energy": "O 100%", "motion": "stretches Nb–O and Fe–O"}]}, "structure": {"cell": {"a": 5.593, "b": 12.662, "c": 5.589}, "sites": [["Sr", "4i", 0, 0.3525, 0], ["Sr", "4j", 0, 0.1448, 0.5], ["Fe", "2a", 0, 0, 0], ["Nb", "2c", 0.5, 0, 0.5], ["O", "4i", 0, 0.1617, 0], ["O", "4j", 0, 0.34, 0.5], ["O", "8o", 0.2521, 0, 0.2535]], "relaxed_in": "r²SCAN+U (U = 2.5 eV on Fe)", "starting_structure": "a guess, made by putting other elements into another crystal's structure, and relaxing or resizing it with learned potentials"}, "ground_state": {"method": "r²SCAN+U", "program": "dft", "energy_above_hull_meV_per_atom": 0, "magnetic_order": "antiferromagnetic"}, "notes_on_the_results": {"notes": ["The Born charges, as means over directions and each element's atoms, are 2.47 for Sr, 4.28 for Fe, 6.81 for Nb and −2.62 for O. A line's dipole needn't follow from the mean Born charges, since their principal values run from −4.73 to −1.57 for O.", "The lowest vibration at Γ, at 8 cm⁻¹, is too near zero to tell whether the crystal would distort."]}, "run_times": {"this_property": ["r²SCAN+U finite-difference Γ-point phonons with their ground state (28 atoms, 45 k-points, spin-polarised): 9.5 min on 16 vCPUs (AMD EPYC).", "r²SCAN+U single point with Berry-phase polarisation, 21 runs (28 atoms, 6×6×6 k-mesh, spin-polarised): 46 s to 3.3 min each on 16 vCPUs (AMD EPYC), summing to 33 min.", "HSE06 single point (28 atoms, 24 k-points, spin-polarised): 54 s on 16 vCPUs (AMD EPYC).", "HSE06 DFPT permittivity and Born charges with their ground state (28 atoms, 24 k-points, further k-points of its own for the field's response, spin-polarised): 13 min on 32 vCPUs (AMD EPYC).", "Together these used 19 vCPU-hours."]}}